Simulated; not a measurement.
{"formula": "Ra2PtPuO6", "space_group": "Fm-3m", "property": "Bader charges", "method": {"name": "r²SCAN+U (U = 1 eV on Pu), with Bader's analysis of the density", "program": "our DFT code", "known_error": "In our tests on over 100 crystals, our DFT code's and VASP's mean charges of an element differed by 0.01 e in the median, and by about 0.3 e at most, in perchlorates, where our DFT code's match a calculation with all the electrons."}, "notes": ["A Bader charge is not an oxidation state: in a salt it's usually smaller, and in an alloy it also counts how the atoms share the space.", "Our own script averages the atoms' charges, and gives any maximum of the density on a bond between two like atoms of a non-metal or metalloid to those atoms.", "The values leave out spin–orbit coupling.", "The remaining notes are on the crystal's structure and ground state.", "Nearly all the compounds of Ra from which the hull is built are copies of like elements' compounds, so a missing competing phase is likelier than usual.", "r²SCAN+U can choose the wrong magnetic order, or give one to a crystal that really has none."], "caution": "The crystal's structure or ground state is in some doubt; see the notes after the results.", "values": {"mean_charges_e": {"Ra": 1.62, "Pt": 1.6, "Pu": 2.38, "O": -1.2}, "mean_basin_volumes_Å3": {"Ra": 24.9, "Pt": 12.4, "Pu": 15.2, "O": 12.7}}, "structure": {"cell": {"a": 8.503}, "sites": [["Ra", "8c", 0.25, 0.25, 0.25], ["Pt", "4a", 0, 0, 0], ["Pu", "4b", 0.5, 0.5, 0.5], ["O", "24e", 0.2397, 0, 0]], "relaxed_in": "r²SCAN+U (U = 1 eV on Pu)", "starting_structure": "a guess, made by putting other elements into another crystal's structure, with its cell estimated from like compounds, by learned potentials and a fit to DFT's volumes"}, "ground_state": {"method": "r²SCAN+U", "program": "our DFT code", "energy_above_hull_meV_per_atom": 0, "magnetic_order": "ferromagnetic", "kind_of_order_is_decided_in_this_method": false}, "notes_on_the_results": {"notes": ["The remaining notes are on the crystal's structure and ground state.", "The ground state's moments on plutonium are the spins alone, without the orbital moments that spin–orbit coupling brings. The real moments on plutonium, and their order, may be quite different, or they may vanish.", "The magnetic order is undecided, since the lowest states are too close to rank with confidence.", "The gap depends on the order: in r²SCAN+U and on the same k-points, another state, with opposed spins and no net moment, has a gap that is 0.07 eV wider.", "An order of the f orbitals shifts atoms by up to 0.02 Å, which is averaged out in the structure that is given."]}, "run_times": {"this_property": ["Our DFT code, r²SCAN+U single point with Bader charges (10 atoms, 8×8×8 k-mesh, spin-polarised): 30 s on 16 vCPUs (Intel Xeon)."]}}